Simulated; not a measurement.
{"material": "amorphous Al₀.₅Zr₀.₅O₁.₀₇N₀.₄₆ on GaN", "family": "amorphous insulators on GaN and silicon carbide", "design": {"channel": "GaN", "host": "Zr", "guest": "Al", "share": 0.5, "nitrogen": 0.3}, "what": "one periodic stack of amorphous Al₀.₅Zr₀.₅O₁.₀₇N₀.₄₆ and GaN(0001), with two interfaces", "formula": "Al24Ga120Zr24H18N144O57", "method": "Quenched from the melt with the learned potential PET-MAD, and partly relaxed in r²SCAN with the channel's inner planes held. The barriers use this stack's line-up, HSE06 edges for the channel, and dielectric-dependent PBE0 edges for the vibrating glass. The channel is two mirrored halves, whose backs are capped with hydrogen and face each other across a gap.", "check_against_measurements": {"summary": "Barriers for holes were compared with 18 photoemission values from three groups, mostly of simple oxides on GaN. A change of insulator within one group's values was 0.63 eV off, against 1.03 eV for predicting no change, but among the metal oxides alone it was hardly better than predicting no change. Barriers for electrons failed the same check (1.6 eV off, no better than no change), and oxynitrides, the interface's own dipole and the other properties are unchecked.", "properties": {"barrier for holes": {"bar": "missed, with an error in a change of 0.63 eV, where 0.5 was allowed and predicting no change gives 1.03", "least_change_taken_as_resolved": "0.65 eV"}}, "failed": {"barrier for electrons": "an error in a change of 1.63 eV, against a bar of 0.50 and 1.60 for predicting no change"}}, "known_limit": "Against 12 measured cases on GaN and SiC, ten of this method's conduction edges were within about 0.8 eV, as often high as low. MgO's was about 3 eV too low, and that of an oxide of Al and Ti 1.5 eV too high. So a change in the barrier for electrons between insulators was no better than predicting none.", "caveats": ["By our own rule, a cell is partly crystallised if its cations' strongest Bragg peak is over half a perfect crystal's. Glassy ones have 0.15 to 0.4 of it, and some lie between.", "The hybrid's gaps of these glasses can miss those of real films by about 2 eV either way. Silica's is 9.9 eV against a measured 8.9 (Afanas'ev and Stesmans, 2000), and MgO's barriers on GaN are 2.3 eV for holes and 0.1 for electrons, against a measured 1.2 and 2.8 (Supardan and colleagues, 2019)."], "against_photoemission": "This very pair wasn't compared. In the check's Al₂O₃ on GaN, the insulator's conduction edge over the channel's valence edge is 0.13 eV above the median of 3 series of measurements (whose values span 0.8 eV), and the barrier for holes is within 0.1 eV of the median of 2 series of measurements (whose values span 0.8 eV). In the check's Al₀.₆₄Ti₀.₃₆O₁.₆₈ on GaN, the insulator's conduction edge over the channel's valence edge is 1.55 eV above one group's measured value, and the barrier for holes is 0.66 eV above one group's measured value. In the check's ZrO₂ on GaN, the insulator's conduction edge over the channel's valence edge is 0.32 eV below one group's measured value, and the barrier for holes is 0.75 eV above one group's measured value. Nitrogen moves the valence edge, and this design may miss by another amount.", "quench_ps": 13.8, "partly_crystallised": false, "strongest_bragg_peak_of_the_cations": 0.182, "barriers_ev": {"electrons": 0.947, "holes": 0.296}, "r2scan_gap_at_one_k_point_ev": 1.835, "largest_force_left_ev_angstrom": 0.126, "structure_from_learned_potential": {"lattice_angstrom": [[9.567, 5.524, 0.0], [-9.567, 5.524, 0.0], [0.0, 0.0, 46.744]], "sites_fractional": [["Ga", 0.9983, 0.4999, 0.5982], ["Ga", 0.1589, 0.8319, 0.6013], ["Ga", 0.9918, 0.9984, 0.6053], ["Ga", 0.1624, 0.3352, 0.5986], ["Ga", 0.3293, 0.6615, 0.6002], ["Ga", 0.3274, 0.164, 0.6018], ["Ga", 0.4959, 0.4963, 0.5936], ["Ga", 0.6599, 0.8302, 0.6016], ["Ga", 0.4906, 0.9974, 0.5996], ["Ga", 0.6629, 0.3311, 0.597], ["Ga", 0.8295, 0.6689, 0.6002], ["Ga", 0.83, 0.1671, 0.604], ["N", 0.1645, 0.6679, 0.5869], ["N", 0.3253, 0.9976, 0.5865], ["N", 0.16, 0.1634, 0.5883], ["N", 0.3283, 0.4982, 0.5842], ["N", 0.4952, 0.8321, 0.5867], ["N", 0.4945, 0.326, 0.5848], ["N", 0.6653, 0.6682, 0.5855], ["N", 0.8274, 0.9996, 0.5886], ["N", 0.6624, 0.1619, 0.5873], ["N", 0.831, 0.5022, 0.5864], ["N", 0.9955, 0.8365, 0.5875], ["N", 0.9923, 0.3312, 0.5857], ["Ga", 0.167, 0.6677, 0.5448], ["Ga", 0.3322, 0.9997, 0.5449], ["Ga", 0.1653, 0.1651, 0.5458], ["Ga", 0.3314, 0.4999, 0.5433], ["Ga", 0.4999, 0.8331, 0.545], ["Ga", 0.4986, 0.3307, 0.5435], ["Ga", 0.6682, 0.6687, 0.544], ["Ga", 0.8333, 0.0004, 0.5462], ["Ga", 0.667, 0.1649, 0.545], ["Ga", 0.8336, 0.5012, 0.5443], ["Ga", 1.0, 0.8351, 0.5455], ["Ga", 0.9983, 0.3322, 0.5445], ["N", 0.0, 0.5, 0.531], ["N", 0.1667, 0.8333, 0.531], ["N", 0.0, 0.0, 0.531], ["N", 0.1667, 0.3333, 0.531], ["N", 0.3333, 0.6667, 0.531], ["N", 0.3333, 0.1667, 0.531], ["N", 0.5, 0.5, 0.531], ["N", 0.6667, 0.8333, 0.531], ["N", 0.5, 0.0, 0.531], ["N", 0.6667, 0.3333, 0.531], ["N", 0.8333, 0.6667, 0.531], ["N", 0.8333, 0.1667, 0.531], ["Ga", 0.0, 0.5, 0.4891], ["Ga", 0.1667, 0.8333, 0.4891], ["Ga", 0.0, 0.0, 0.4891], ["Ga", 0.1667, 0.3333, 0.4891], ["Ga", 0.3333, 0.6667, 0.4891], ["Ga", 0.3333, 0.1667, 0.4891], ["Ga", 0.5, 0.5, 0.4891], ["Ga", 0.6667, 0.8333, 0.4891], ["Ga", 0.5, 0.0, 0.4891], ["Ga", 0.6667, 0.3333, 0.4891], ["Ga", 0.8333, 0.6667, 0.4891], ["Ga", 0.8333, 0.1667, 0.4891], ["N", 0.1667, 0.6667, 0.4754], ["N", 0.3333, 1.0, 0.4754], ["N", 0.1667, 0.1667, 0.4754], ["N", 0.3333, 0.5, 0.4754], ["N", 0.5, 0.8333, 0.4754], ["N", 0.5, 0.3333, 0.4754], ["N", 0.6667, 0.6667, 0.4754], ["N", 0.8333, 1.0, 0.4754], ["N", 0.6667, 0.1667, 0.4754], ["N", 0.8333, 0.5, 0.4754], ["N", 0.0, 0.8333, 0.4754], ["N", 1.0, 0.3333, 0.4754], ["Ga", 0.1667, 0.6667, 0.4336], ["Ga", 0.3333, 1.0, 0.4336], ["Ga", 0.1667, 0.1667, 0.4336], ["Ga", 0.3333, 0.5, 0.4336], ["Ga", 0.5, 0.8333, 0.4336], ["Ga", 0.5, 0.3333, 0.4336], ["Ga", 0.6667, 0.6667, 0.4336], ["Ga", 0.8333, 1.0, 0.4336], ["Ga", 0.6667, 0.1667, 0.4336], ["Ga", 0.8333, 0.5, 0.4336], ["Ga", 0.0, 0.8333, 0.4336], ["Ga", 1.0, 0.3333, 0.4336], ["N", 0.0, 0.5, 0.4199], ["N", 0.1667, 0.8333, 0.4199], ["N", 0.0, 0.0, 0.4199], ["N", 0.1667, 0.3333, 0.4199], ["N", 0.3333, 0.6667, 0.4199], ["N", 0.3333, 0.1667, 0.4199], ["N", 0.5, 0.5, 0.4199], ["N", 0.6667, 0.8333, 0.4199], ["N", 0.5, 0.0, 0.4199], ["N", 0.6667, 0.3333, 0.4199], ["N", 0.8333, 0.6667, 0.4199], ["N", 0.8333, 0.1667, 0.4199], ["Ga", 0.0, 0.5, 0.378], ["Ga", 0.1667, 0.8333, 0.378], ["Ga", 0.0, 0.0, 0.378], ["Ga", 0.1667, 0.3333, 0.378], ["Ga", 0.3333, 0.6667, 0.378], ["Ga", 0.3333, 0.1667, 0.378], ["Ga", 0.5, 0.5, 0.378], ["Ga", 0.6667, 0.8333, 0.378], ["Ga", 0.5, 0.0, 0.378], ["Ga", 0.6667, 0.3333, 0.378], ["Ga", 0.8333, 0.6667, 0.378], ["Ga", 0.8333, 0.1667, 0.378], ["N", 0.1667, 0.6667, 0.3643], ["N", 0.3333, 1.0, 0.3643], ["N", 0.1667, 0.1667, 0.3643], ["N", 0.3333, 0.5, 0.3643], ["N", 0.5, 0.8333, 0.3643], ["N", 0.5, 0.3333, 0.3643], ["N", 0.6667, 0.6667, 0.3643], ["N", 0.8333, 1.0, 0.3643], ["N", 0.6667, 0.1667, 0.3643], ["N", 0.8333, 0.5, 0.3643], ["N", 0.0, 0.8333, 0.3643], ["N", 1.0, 0.3333, 0.3643], ["H", 0.3333, 1.0, 0.3425], ["H", 0.1667, 0.1667, 0.3425], ["H", 0.3333, 0.5, 0.3425], ["H", 0.5, 0.8333, 0.3425], ["H", 0.6667, 0.6667, 0.3425], ["H", 0.6667, 0.1667, 0.3425], ["H", 0.8333, 0.5, 0.3425], ["H", 0.0, 0.8333, 0.3425], ["H", 1.0, 0.3333, 0.3425], ["Ga", 0.0085, 0.5081, 0.9993], ["Ga", 0.1732, 0.8414, 0.0018], ["Ga", 0.0067, 0.0083, 0.0019], ["Ga", 0.1722, 0.3421, 0.0003], ["Ga", 0.3389, 0.6741, 0.9992], ["Ga", 0.3368, 0.1737, 0.0023], ["Ga", 0.5054, 0.512, 0.9982], ["Ga", 0.6742, 0.8418, 0.9989], ["Ga", 0.505, 0.0083, 0.9983], ["Ga", 0.671, 0.3444, 0.0009], ["Ga", 0.8371, 0.676, 0.9982], ["Ga", 0.8411, 0.1767, 0.999], ["N", 0.1736, 0.6739, 0.0139], ["N", 0.339, 0.0072, 0.0147], ["N", 0.1707, 0.1747, 0.0152], ["N", 0.34, 0.5087, 0.0136], ["N", 0.5062, 0.8414, 0.0124], ["N", 0.5038, 0.3436, 0.0131], ["N", 0.6722, 0.6751, 0.0135], ["N", 0.8379, 0.0088, 0.0131], ["N", 0.6734, 0.1763, 0.0131], ["N", 0.8406, 0.5096, 0.0128], ["N", 0.0038, 0.8391, 0.0139], ["N", 0.0041, 0.3411, 0.0136], ["Ga", 0.1678, 0.6672, 0.0556], ["Ga", 0.3346, 0.0007, 0.0559], ["Ga", 0.1671, 0.1678, 0.0562], ["Ga", 0.3347, 0.5013, 0.0552], ["Ga", 0.5009, 0.8344, 0.0547], ["Ga", 0.5007, 0.3354, 0.0554], ["Ga", 0.6674, 0.6677, 0.0551], ["Ga", 0.8333, 0.0011, 0.0553], ["Ga", 0.6675, 0.1675, 0.055], ["Ga", 0.835, 0.5017, 0.055], ["Ga", 0.0, 0.8334, 0.0556], ["Ga", 0.0002, 0.3341, 0.0553], ["N", 0.0, 0.5, 0.0693], ["N", 0.1667, 0.8333, 0.0693], ["N", 0.0, 0.0, 0.0693], ["N", 0.1667, 0.3333, 0.0693], ["N", 0.3333, 0.6667, 0.0693], ["N", 0.3333, 0.1667, 0.0693], ["N", 0.5, 0.5, 0.0693], ["N", 0.6667, 0.8333, 0.0693], ["N", 0.5, 0.0, 0.0693], ["N", 0.6667, 0.3333, 0.0693], ["N", 0.8333, 0.6667, 0.0693], ["N", 0.8333, 0.1667, 0.0693], ["Ga", 0.0, 0.5, 0.1111], ["Ga", 0.1667, 0.8333, 0.1111], ["Ga", 0.0, 0.0, 0.1111], ["Ga", 0.1667, 0.3333, 0.1111], ["Ga", 0.3333, 0.6667, 0.1111], ["Ga", 0.3333, 0.1667, 0.1111], ["Ga", 0.5, 0.5, 0.1111], ["Ga", 0.6667, 0.8333, 0.1111], ["Ga", 0.5, 0.0, 0.1111], ["Ga", 0.6667, 0.3333, 0.1111], ["Ga", 0.8333, 0.6667, 0.1111], ["Ga", 0.8333, 0.1667, 0.1111], ["N", 0.1667, 0.6667, 0.1248], ["N", 0.3333, 1.0, 0.1248], ["N", 0.1667, 0.1667, 0.1248], ["N", 0.3333, 0.5, 0.1248], ["N", 0.5, 0.8333, 0.1248], ["N", 0.5, 0.3333, 0.1248], ["N", 0.6667, 0.6667, 0.1248], ["N", 0.8333, 1.0, 0.1248], ["N", 0.6667, 0.1667, 0.1248], ["N", 0.8333, 0.5, 0.1248], ["N", 0.0, 0.8333, 0.1248], ["N", 1.0, 0.3333, 0.1248], ["Ga", 0.1667, 0.6667, 0.1667], ["Ga", 0.3333, 1.0, 0.1667], ["Ga", 0.1667, 0.1667, 0.1667], ["Ga", 0.3333, 0.5, 0.1667], ["Ga", 0.5, 0.8333, 0.1667], ["Ga", 0.5, 0.3333, 0.1667], ["Ga", 0.6667, 0.6667, 0.1667], ["Ga", 0.8333, 1.0, 0.1667], ["Ga", 0.6667, 0.1667, 0.1667], ["Ga", 0.8333, 0.5, 0.1667], ["Ga", 0.0, 0.8333, 0.1667], ["Ga", 1.0, 0.3333, 0.1667], ["N", 0.0, 0.5, 0.1804], ["N", 0.1667, 0.8333, 0.1804], ["N", 0.0, 0.0, 0.1804], ["N", 0.1667, 0.3333, 0.1804], ["N", 0.3333, 0.6667, 0.1804], ["N", 0.3333, 0.1667, 0.1804], ["N", 0.5, 0.5, 0.1804], ["N", 0.6667, 0.8333, 0.1804], ["N", 0.5, 0.0, 0.1804], ["N", 0.6667, 0.3333, 0.1804], ["N", 0.8333, 0.6667, 0.1804], ["N", 0.8333, 0.1667, 0.1804], ["Ga", 0.0, 0.5, 0.2222], ["Ga", 0.1667, 0.8333, 0.2222], ["Ga", 0.0, 0.0, 0.2222], ["Ga", 0.1667, 0.3333, 0.2222], ["Ga", 0.3333, 0.6667, 0.2222], ["Ga", 0.3333, 0.1667, 0.2222], ["Ga", 0.5, 0.5, 0.2222], ["Ga", 0.6667, 0.8333, 0.2222], ["Ga", 0.5, 0.0, 0.2222], ["Ga", 0.6667, 0.3333, 0.2222], ["Ga", 0.8333, 0.6667, 0.2222], ["Ga", 0.8333, 0.1667, 0.2222], ["N", 0.1667, 0.6667, 0.2359], ["N", 0.3333, 1.0, 0.2359], ["N", 0.1667, 0.1667, 0.2359], ["N", 0.3333, 0.5, 0.2359], ["N", 0.5, 0.8333, 0.2359], ["N", 0.5, 0.3333, 0.2359], ["N", 0.6667, 0.6667, 0.2359], ["N", 0.8333, 1.0, 0.2359], ["N", 0.6667, 0.1667, 0.2359], ["N", 0.8333, 0.5, 0.2359], ["N", 0.0, 0.8333, 0.2359], ["N", 1.0, 0.3333, 0.2359], ["H", 0.3333, 1.0, 0.2578], ["H", 0.1667, 0.1667, 0.2578], ["H", 0.3333, 0.5, 0.2578], ["H", 0.5, 0.8333, 0.2578], ["H", 0.6667, 0.6667, 0.2578], ["H", 0.6667, 0.1667, 0.2578], ["H", 0.8333, 0.5, 0.2578], ["H", 0.0, 0.8333, 0.2578], ["H", 1.0, 0.3333, 0.2578], ["N", 0.3376, 0.6485, 0.6408], ["Zr", 0.9792, 0.0028, 0.8492], ["N", 0.3489, 0.1592, 0.6425], ["Al", 0.1413, 0.0976, 0.786], ["O", 0.7041, 0.1869, 0.9124], ["O", 0.1441, 0.6619, 0.6834], ["O", 0.9055, 0.1186, 0.7599], ["O", 0.591, 0.5684, 0.8552], ["Zr", 0.9772, 0.5033, 0.8859], ["O", 0.7155, 0.8638, 0.705], ["O", 0.7626, 0.8944, 0.8586], ["O", 0.7635, 0.5753, 0.8071], ["Al", 0.1766, 0.8837, 0.8913], ["O", 0.6438, 0.0816, 0.8544], ["Zr", 0.8545, 0.371, 0.7242], ["Zr", 0.7524, 0.0263, 0.7304], ["O", 0.5949, 0.6089, 0.745], ["Zr", 0.0128, 0.199, 0.6631], ["N", 0.4468, 0.805, 0.6914], ["O", 0.2116, 0.5613, 0.8437], ["O", 0.742, 0.0153, 0.8095], ["N", 0.4928, 0.5393, 0.6876], ["O", 0.1504, 0.8383, 0.6413], ["O", 0.838, 0.4661, 0.8513], ["O", 0.0237, 0.8546, 0.9135], ["Zr", 0.6642, 0.516, 0.7181], ["N", 0.8382, 0.4525, 0.6862], ["Al", 0.666, 0.1929, 0.9497], ["O", 0.6705, 0.3518, 0.9595], ["O", 0.4242, 0.0597, 0.7576], ["O", 0.5684, 0.8946, 0.7521], ["Al", 0.2849, 0.7957, 0.7039], ["O", 0.3229, 0.3569, 0.8576], ["O", 0.3063, 0.1526, 0.9627], ["O", 0.4847, 0.7769, 0.8438], ["N", 0.5814, 0.3166, 0.8077], ["O", 0.4495, 0.9647, 0.6397], ["Zr", 0.3194, 0.1902, 0.8859], ["Al", 0.405, 0.8892, 0.7648], ["N", 0.7659, 0.4571, 0.7481], ["Al", 0.7257, 0.7271, 0.8705], ["O", 0.6926, 0.8484, 0.9587], ["O", 0.1347, 0.2587, 0.787], ["Al", 0.4793, 0.6084, 0.6525], ["O", 0.2424, 0.2476, 0.7039], ["Zr", 0.3462, 0.7176, 0.8758], ["O", 0.6735, 0.3409, 0.6374], ["Zr", 0.5145, 0.7271, 0.9325], ["O", 0.4931, 0.4819, 0.6327], ["Al", 0.8257, 0.3516, 0.6537], ["Zr", 0.5165, 0.0417, 0.8936], ["N", 0.2903, 0.7385, 0.7409], ["Zr", 0.1009, 0.247, 0.7374], ["O", 0.9509, 0.153, 0.7061], ["Al", 0.2007, 0.555, 0.753], ["O", 0.1883, 0.855, 0.9616], ["O", 0.2953, 0.9618, 0.6942], ["Zr", 0.8715, 0.8851, 0.9339], ["Al", 0.3051, 0.9838, 0.6557], ["O", 0.2901, 0.1033, 0.8011], ["O", 0.5359, 0.5421, 0.9586], ["Zr", 0.4925, 0.7193, 0.7236], ["O", 0.3375, 0.8454, 0.8004], ["Al", 0.2084, 0.6678, 0.8136], ["Zr", 0.2243, 0.9246, 0.828], ["Al", 0.5786, 0.492, 0.8196], ["O", 0.8518, 0.5317, 0.9128], ["Al", 0.8998, 0.6403, 0.8333], ["O", 0.8389, 0.6874, 0.6403], ["O", 0.5099, 0.2115, 0.8668], ["Zr", 0.6665, 0.508, 0.9343], ["Al", 0.3134, 0.4322, 0.7006], ["N", 0.3104, 0.4849, 0.7385], ["Al", 0.4464, 0.4873, 0.8819], ["N", 0.0078, 0.3653, 0.907], ["O", 0.1568, 0.4191, 0.6867], ["N", 0.1607, 0.009, 0.8626], ["N", 0.9592, 0.0008, 0.6469], ["O", 0.8242, 0.1939, 0.959], ["Al", 0.4474, 0.2013, 0.7818], ["N", 0.8442, 0.686, 0.9574], ["O", 0.0497, 0.5406, 0.9598], ["Zr", 0.9631, 0.655, 0.6697], ["O", 0.8782, 0.0426, 0.9119], ["Al", 0.1661, 0.5334, 0.6586], ["O", 0.1512, 0.0905, 0.7484], ["N", 0.5031, 0.0416, 0.959], ["N", 0.5018, 0.8585, 0.9037], ["O", 0.8372, 0.6972, 0.6958], ["O", 0.3477, 0.6637, 0.959], ["Zr", 0.2451, 0.4109, 0.822], ["Al", 0.4752, 0.8313, 0.6537], ["Zr", 0.5045, 0.3359, 0.6578], ["O", 0.8847, 0.7563, 0.8564], ["O", 0.1509, 0.3588, 0.637], ["N", 0.0795, 0.7201, 0.8222], ["O", 0.02, 0.9727, 0.8096], ["Al", 0.1723, 0.1821, 0.9487], ["O", 0.3229, 0.8947, 0.8625], ["Al", 0.4384, 0.4708, 0.7629], ["O", 0.8261, 0.3226, 0.8005], ["Zr", 0.3512, 0.1577, 0.7241], ["Zr", 0.7985, 0.8312, 0.667], ["N", 0.8483, 0.2044, 0.6446], ["Zr", 0.9035, 0.1893, 0.8007], ["Zr", 0.1811, 0.4828, 0.9348], ["N", 0.1718, 0.3369, 0.9606], ["O", 0.6918, 0.7064, 0.9082], ["O", 0.018, 0.0271, 0.9618], ["N", 0.4302, 0.4873, 0.8017], ["Al", 0.643, 0.9304, 0.8405], ["O", 0.0359, 0.4059, 0.743], ["N", 0.4398, 0.3113, 0.753], ["Zr", 0.6708, 0.2697, 0.8419], ["O", 0.1895, 0.1971, 0.912], ["O", 0.5263, 0.302, 0.6992], ["Al", 0.7497, 0.4262, 0.7866], ["O", 0.9961, 0.5055, 0.6396], ["Zr", 0.0176, 0.6903, 0.9391], ["Al", 0.8737, 0.1945, 0.9209], ["O", 0.5039, 0.3971, 0.9043], ["N", 0.6236, 0.796, 0.6426], ["O", 0.1915, 0.5368, 0.7904], ["N", 0.141, 0.6912, 0.899], ["N", 0.3663, 0.57, 0.903], ["O", 0.7119, 0.172, 0.721], ["N", 0.3328, 0.0321, 0.9098], ["Al", 0.334, 0.0162, 0.9488], ["O", 0.0151, 0.2, 0.8369]]}, "structure_after_r2scan": {"lattice_angstrom": [[9.567, 5.524, 0.0], [-9.567, 5.524, 0.0], [0.0, 0.0, 46.744]], "sites_fractional": [["Ga", 0.9982, 0.4968, 0.5984], ["Ga", 0.1584, 0.8284, 0.6014], ["Ga", 0.9912, 0.9953, 0.6052], ["Ga", 0.1623, 0.332, 0.5986], ["Ga", 0.3296, 0.6583, 0.6007], ["Ga", 0.3269, 0.1596, 0.6022], ["Ga", 0.4959, 0.4932, 0.5939], ["Ga", 0.6598, 0.8264, 0.602], ["Ga", 0.4904, 0.9936, 0.5999], ["Ga", 0.6627, 0.3286, 0.5974], ["Ga", 0.8296, 0.6657, 0.6003], ["Ga", 0.8295, 0.1644, 0.6038], ["N", 0.1646, 0.6648, 0.5871], ["N", 0.3253, 0.994, 0.5866], ["N", 0.16, 0.1605, 0.5884], ["N", 0.3286, 0.4954, 0.5844], ["N", 0.4953, 0.829, 0.5869], ["N", 0.4941, 0.3229, 0.5851], ["N", 0.6653, 0.665, 0.5857], ["N", 0.8269, 0.9965, 0.5886], ["N", 0.6614, 0.1594, 0.5874], ["N", 0.8312, 0.4993, 0.5865], ["N", 0.9954, 0.8336, 0.5875], ["N", 0.9926, 0.329, 0.5857], ["Ga", 0.1671, 0.6674, 0.545], ["Ga", 0.3322, 0.9994, 0.545], ["Ga", 0.1653, 0.1648, 0.5458], ["Ga", 0.3315, 0.4998, 0.5435], ["Ga", 0.4999, 0.8328, 0.5451], ["Ga", 0.4985, 0.3304, 0.5437], ["Ga", 0.6681, 0.6685, 0.5442], ["Ga", 0.8331, 0.0, 0.5463], ["Ga", 0.6668, 0.1646, 0.5451], ["Ga", 0.8336, 0.5009, 0.5444], ["Ga", 0.9999, 0.8348, 0.5455], ["Ga", 0.9984, 0.3321, 0.5445], ["N", 0.0, 0.5, 0.531], ["N", 0.1667, 0.8333, 0.531], ["N", 0.0, 0.0, 0.531], ["N", 0.1667, 0.3333, 0.531], ["N", 0.3333, 0.6667, 0.531], ["N", 0.3333, 0.1667, 0.531], ["N", 0.5, 0.5, 0.531], ["N", 0.6667, 0.8333, 0.531], ["N", 0.5, 0.0, 0.531], ["N", 0.6667, 0.3333, 0.531], ["N", 0.8333, 0.6667, 0.531], ["N", 0.8333, 0.1667, 0.531], ["Ga", 0.0, 0.5, 0.4891], ["Ga", 0.1667, 0.8333, 0.4891], ["Ga", 0.0, 0.0, 0.4891], ["Ga", 0.1667, 0.3333, 0.4891], ["Ga", 0.3333, 0.6667, 0.4891], ["Ga", 0.3333, 0.1667, 0.4891], ["Ga", 0.5, 0.5, 0.4891], ["Ga", 0.6667, 0.8333, 0.4891], ["Ga", 0.5, 0.0, 0.4891], ["Ga", 0.6667, 0.3333, 0.4891], ["Ga", 0.8333, 0.6667, 0.4891], ["Ga", 0.8333, 0.1667, 0.4891], ["N", 0.1667, 0.6667, 0.4754], ["N", 0.3333, 1.0, 0.4754], ["N", 0.1667, 0.1667, 0.4754], ["N", 0.3333, 0.5, 0.4754], ["N", 0.5, 0.8333, 0.4754], ["N", 0.5, 0.3333, 0.4754], ["N", 0.6667, 0.6667, 0.4754], ["N", 0.8333, 1.0, 0.4754], ["N", 0.6667, 0.1667, 0.4754], ["N", 0.8333, 0.5, 0.4754], ["N", 0.0, 0.8333, 0.4754], ["N", 1.0, 0.3333, 0.4754], ["Ga", 0.1667, 0.6667, 0.4336], ["Ga", 0.3333, 1.0, 0.4336], ["Ga", 0.1667, 0.1667, 0.4336], ["Ga", 0.3333, 0.5, 0.4336], ["Ga", 0.5, 0.8333, 0.4336], ["Ga", 0.5, 0.3333, 0.4336], ["Ga", 0.6667, 0.6667, 0.4336], ["Ga", 0.8333, 1.0, 0.4336], ["Ga", 0.6667, 0.1667, 0.4336], ["Ga", 0.8333, 0.5, 0.4336], ["Ga", 0.0, 0.8333, 0.4336], ["Ga", 1.0, 0.3333, 0.4336], ["N", 0.0, 0.5, 0.4199], ["N", 0.1667, 0.8333, 0.4199], ["N", 0.0, 0.0, 0.4199], ["N", 0.1667, 0.3333, 0.4199], ["N", 0.3333, 0.6667, 0.4199], ["N", 0.3333, 0.1667, 0.4199], ["N", 0.5, 0.5, 0.4199], ["N", 0.6667, 0.8333, 0.4199], ["N", 0.5, 0.0, 0.4199], ["N", 0.6667, 0.3333, 0.4199], ["N", 0.8333, 0.6667, 0.4199], ["N", 0.8333, 0.1667, 0.4199], ["Ga", 0.0, 0.5, 0.378], ["Ga", 0.1667, 0.8333, 0.378], ["Ga", 0.0, 0.0, 0.378], ["Ga", 0.1667, 0.3333, 0.378], ["Ga", 0.3333, 0.6667, 0.378], ["Ga", 0.3333, 0.1667, 0.378], ["Ga", 0.5, 0.5, 0.378], ["Ga", 0.6667, 0.8333, 0.378], ["Ga", 0.5, 0.0, 0.378], ["Ga", 0.6667, 0.3333, 0.378], ["Ga", 0.8333, 0.6667, 0.378], ["Ga", 0.8333, 0.1667, 0.378], ["N", 0.1667, 0.6667, 0.3643], ["N", 0.3333, 1.0, 0.3643], ["N", 0.1667, 0.1667, 0.3643], ["N", 0.3333, 0.5, 0.3643], ["N", 0.5, 0.8333, 0.3643], ["N", 0.5, 0.3333, 0.3643], ["N", 0.6667, 0.6667, 0.3643], ["N", 0.8333, 1.0, 0.3643], ["N", 0.6667, 0.1667, 0.3643], ["N", 0.8333, 0.5, 0.3643], ["N", 0.0, 0.8333, 0.3643], ["N", 1.0, 0.3333, 0.3643], ["H", 0.3333, 1.0, 0.3425], ["H", 0.1667, 0.1667, 0.3425], ["H", 0.3333, 0.5, 0.3425], ["H", 0.5, 0.8333, 0.3425], ["H", 0.6667, 0.6667, 0.3425], ["H", 0.6667, 0.1667, 0.3425], ["H", 0.8333, 0.5, 0.3425], ["H", 0.0, 0.8333, 0.3425], ["H", 1.0, 0.3333, 0.3425], ["Ga", 0.0086, 0.5051, 0.9996], ["Ga", 0.1727, 0.8384, 0.0019], ["Ga", 0.0059, 0.005, 0.0018], ["Ga", 0.172, 0.3387, 0.0003], ["Ga", 0.3387, 0.6708, 0.9991], ["Ga", 0.336, 0.17, 0.0021], ["Ga", 0.5054, 0.5085, 0.9984], ["Ga", 0.6738, 0.8384, 0.9989], ["Ga", 0.5043, 0.0055, 0.9985], ["Ga", 0.6708, 0.3412, 0.0009], ["Ga", 0.8369, 0.6726, 0.9981], ["Ga", 0.8404, 0.1739, 0.9992], ["N", 0.1738, 0.6714, 0.0139], ["N", 0.3384, 0.0044, 0.0148], ["N", 0.1703, 0.1714, 0.0151], ["N", 0.3397, 0.5058, 0.0136], ["N", 0.506, 0.8383, 0.0124], ["N", 0.5033, 0.3401, 0.0131], ["N", 0.672, 0.6723, 0.0135], ["N", 0.8376, 0.0061, 0.0131], ["N", 0.6729, 0.1736, 0.0133], ["N", 0.8405, 0.5063, 0.0128], ["N", 0.0037, 0.8367, 0.0139], ["N", 0.0042, 0.3383, 0.0137], ["Ga", 0.168, 0.667, 0.0555], ["Ga", 0.3344, 0.0004, 0.0559], ["Ga", 0.167, 0.1675, 0.0562], ["Ga", 0.3346, 0.501, 0.0552], ["Ga", 0.5008, 0.834, 0.0546], ["Ga", 0.5005, 0.335, 0.0553], ["Ga", 0.6674, 0.6674, 0.055], ["Ga", 0.8332, 0.0008, 0.0552], ["Ga", 0.6673, 0.1673, 0.0551], ["Ga", 0.8349, 0.5015, 0.055], ["Ga", 0.9999, 0.8331, 0.0555], ["Ga", 0.0002, 0.3339, 0.0553], ["N", 0.0, 0.5, 0.0693], ["N", 0.1667, 0.8333, 0.0693], ["N", 0.0, 0.0, 0.0693], ["N", 0.1667, 0.3333, 0.0693], ["N", 0.3333, 0.6667, 0.0693], ["N", 0.3333, 0.1667, 0.0693], ["N", 0.5, 0.5, 0.0693], ["N", 0.6667, 0.8333, 0.0693], ["N", 0.5, 0.0, 0.0693], ["N", 0.6667, 0.3333, 0.0693], ["N", 0.8333, 0.6667, 0.0693], ["N", 0.8333, 0.1667, 0.0693], ["Ga", 0.0, 0.5, 0.1111], ["Ga", 0.1667, 0.8333, 0.1111], ["Ga", 0.0, 0.0, 0.1111], ["Ga", 0.1667, 0.3333, 0.1111], ["Ga", 0.3333, 0.6667, 0.1111], ["Ga", 0.3333, 0.1667, 0.1111], ["Ga", 0.5, 0.5, 0.1111], ["Ga", 0.6667, 0.8333, 0.1111], ["Ga", 0.5, 0.0, 0.1111], ["Ga", 0.6667, 0.3333, 0.1111], ["Ga", 0.8333, 0.6667, 0.1111], ["Ga", 0.8333, 0.1667, 0.1111], ["N", 0.1667, 0.6667, 0.1248], ["N", 0.3333, 1.0, 0.1248], ["N", 0.1667, 0.1667, 0.1248], ["N", 0.3333, 0.5, 0.1248], ["N", 0.5, 0.8333, 0.1248], ["N", 0.5, 0.3333, 0.1248], ["N", 0.6667, 0.6667, 0.1248], ["N", 0.8333, 1.0, 0.1248], ["N", 0.6667, 0.1667, 0.1248], ["N", 0.8333, 0.5, 0.1248], ["N", 0.0, 0.8333, 0.1248], ["N", 1.0, 0.3333, 0.1248], ["Ga", 0.1667, 0.6667, 0.1667], ["Ga", 0.3333, 1.0, 0.1667], ["Ga", 0.1667, 0.1667, 0.1667], ["Ga", 0.3333, 0.5, 0.1667], ["Ga", 0.5, 0.8333, 0.1667], ["Ga", 0.5, 0.3333, 0.1667], ["Ga", 0.6667, 0.6667, 0.1667], ["Ga", 0.8333, 1.0, 0.1667], ["Ga", 0.6667, 0.1667, 0.1667], ["Ga", 0.8333, 0.5, 0.1667], ["Ga", 0.0, 0.8333, 0.1667], ["Ga", 1.0, 0.3333, 0.1667], ["N", 0.0, 0.5, 0.1804], ["N", 0.1667, 0.8333, 0.1804], ["N", 0.0, 0.0, 0.1804], ["N", 0.1667, 0.3333, 0.1804], ["N", 0.3333, 0.6667, 0.1804], ["N", 0.3333, 0.1667, 0.1804], ["N", 0.5, 0.5, 0.1804], ["N", 0.6667, 0.8333, 0.1804], ["N", 0.5, 0.0, 0.1804], ["N", 0.6667, 0.3333, 0.1804], ["N", 0.8333, 0.6667, 0.1804], ["N", 0.8333, 0.1667, 0.1804], ["Ga", 0.0, 0.5, 0.2222], ["Ga", 0.1667, 0.8333, 0.2222], ["Ga", 0.0, 0.0, 0.2222], ["Ga", 0.1667, 0.3333, 0.2222], ["Ga", 0.3333, 0.6667, 0.2222], ["Ga", 0.3333, 0.1667, 0.2222], ["Ga", 0.5, 0.5, 0.2222], ["Ga", 0.6667, 0.8333, 0.2222], ["Ga", 0.5, 0.0, 0.2222], ["Ga", 0.6667, 0.3333, 0.2222], ["Ga", 0.8333, 0.6667, 0.2222], ["Ga", 0.8333, 0.1667, 0.2222], ["N", 0.1667, 0.6667, 0.2359], ["N", 0.3333, 1.0, 0.2359], ["N", 0.1667, 0.1667, 0.2359], ["N", 0.3333, 0.5, 0.2359], ["N", 0.5, 0.8333, 0.2359], ["N", 0.5, 0.3333, 0.2359], ["N", 0.6667, 0.6667, 0.2359], ["N", 0.8333, 1.0, 0.2359], ["N", 0.6667, 0.1667, 0.2359], ["N", 0.8333, 0.5, 0.2359], ["N", 0.0, 0.8333, 0.2359], ["N", 1.0, 0.3333, 0.2359], ["H", 0.3333, 1.0, 0.2578], ["H", 0.1667, 0.1667, 0.2578], ["H", 0.3333, 0.5, 0.2578], ["H", 0.5, 0.8333, 0.2578], ["H", 0.6667, 0.6667, 0.2578], ["H", 0.6667, 0.1667, 0.2578], ["H", 0.8333, 0.5, 0.2578], ["H", 0.0, 0.8333, 0.2578], ["H", 1.0, 0.3333, 0.2578], ["N", 0.3387, 0.6422, 0.6413], ["Zr", 0.977, 0.9836, 0.8473], ["N", 0.3471, 0.1507, 0.6429], ["Al", 0.1407, 0.0771, 0.7849], ["O", 0.7021, 0.1779, 0.9125], ["O", 0.1456, 0.6529, 0.6838], ["O", 0.9016, 0.0995, 0.7592], ["O", 0.5901, 0.5541, 0.8552], ["Zr", 0.9756, 0.4952, 0.886], ["O", 0.716, 0.8477, 0.705], ["O", 0.7652, 0.882, 0.8594], ["O", 0.7619, 0.558, 0.8069], ["Al", 0.1745, 0.8711, 0.891], ["O", 0.6429, 0.067, 0.8548], ["Zr", 0.8534, 0.3537, 0.724], ["Zr", 0.7478, 0.0089, 0.73], ["O", 0.5941, 0.5911, 0.7449], ["Zr", 0.0092, 0.1903, 0.6628], ["N", 0.4505, 0.7962, 0.692], ["O", 0.2188, 0.5479, 0.8433], ["O", 0.7475, 0.0011, 0.8101], ["N", 0.4907, 0.5292, 0.6878], ["O", 0.1495, 0.8305, 0.6414], ["O", 0.8338, 0.4512, 0.8518], ["O", 0.0228, 0.8449, 0.9135], ["Zr", 0.6704, 0.5048, 0.7181], ["N", 0.8399, 0.4433, 0.6868], ["Al", 0.6635, 0.1864, 0.9496], ["O", 0.669, 0.3455, 0.9597], ["O", 0.4235, 0.0415, 0.7575], ["O", 0.5681, 0.8776, 0.7526], ["Al", 0.2877, 0.7847, 0.7043], ["O", 0.3217, 0.3435, 0.8574], ["O", 0.3029, 0.1434, 0.9628], ["O", 0.4901, 0.7654, 0.8445], ["N", 0.5802, 0.2992, 0.8076], ["O", 0.449, 0.9568, 0.64], ["Zr", 0.3175, 0.1768, 0.8855], ["Al", 0.4041, 0.8719, 0.7647], ["N", 0.7662, 0.4415, 0.748], ["Al", 0.7252, 0.7126, 0.8704], ["O", 0.692, 0.8394, 0.9588], ["O", 0.1338, 0.238, 0.7857], ["Al", 0.4799, 0.6019, 0.6531], ["O", 0.2429, 0.2347, 0.7039], ["Zr", 0.3477, 0.7056, 0.8755], ["O", 0.673, 0.3375, 0.6377], ["Zr", 0.5141, 0.7162, 0.9326], ["O", 0.4932, 0.4761, 0.6329], ["Al", 0.8236, 0.3447, 0.6539], ["Zr", 0.5146, 0.0292, 0.8938], ["N", 0.2903, 0.7212, 0.741], ["Zr", 0.0996, 0.2287, 0.7371], ["O", 0.9487, 0.142, 0.7055], ["Al", 0.1984, 0.5369, 0.7529], ["O", 0.1869, 0.8468, 0.9619], ["O", 0.2973, 0.9505, 0.6944], ["Zr", 0.8709, 0.8768, 0.9335], ["Al", 0.3043, 0.9748, 0.6559], ["O", 0.2889, 0.0844, 0.8007], ["O", 0.5356, 0.5325, 0.9589], ["Zr", 0.4898, 0.7012, 0.7236], ["O", 0.3344, 0.8254, 0.8001], ["Al", 0.2074, 0.649, 0.8135], ["Zr", 0.2211, 0.9062, 0.8278], ["Al", 0.5775, 0.4755, 0.8196], ["O", 0.8501, 0.5216, 0.9131], ["Al", 0.8974, 0.6229, 0.8331], ["O", 0.8386, 0.68, 0.6405], ["O", 0.51, 0.2004, 0.8671], ["Zr", 0.666, 0.5001, 0.934], ["Al", 0.3116, 0.4183, 0.7006], ["N", 0.3087, 0.4676, 0.7387], ["Al", 0.4443, 0.4741, 0.8817], ["N", 0.0074, 0.3587, 0.9075], ["O", 0.1568, 0.4095, 0.687], ["N", 0.1575, 0.9927, 0.862], ["N", 0.9597, 0.9941, 0.6468], ["O", 0.8217, 0.1886, 0.9594], ["Al", 0.4469, 0.1827, 0.7816], ["N", 0.8451, 0.6786, 0.9575], ["O", 0.0511, 0.5345, 0.9602], ["Zr", 0.9662, 0.6469, 0.6698], ["O", 0.8759, 0.0356, 0.913], ["Al", 0.1667, 0.5235, 0.6587], ["O", 0.1483, 0.0706, 0.7473], ["N", 0.5011, 0.0358, 0.9592], ["N", 0.4981, 0.846, 0.9043], ["O", 0.8395, 0.6853, 0.6959], ["O", 0.3487, 0.6568, 0.9591], ["Zr", 0.2441, 0.393, 0.8214], ["Al", 0.477, 0.8249, 0.6543], ["Zr", 0.5017, 0.3286, 0.658], ["O", 0.8826, 0.7398, 0.856], ["O", 0.1493, 0.3517, 0.6372], ["N", 0.0788, 0.6999, 0.8235], ["O", 0.0198, 0.9499, 0.8081], ["Al", 0.17, 0.1729, 0.9482], ["O", 0.3229, 0.8824, 0.8625], ["Al", 0.4378, 0.4525, 0.7627], ["O", 0.8255, 0.3062, 0.801], ["Zr", 0.3513, 0.1439, 0.7239], ["Zr", 0.8002, 0.8218, 0.6668], ["N", 0.8453, 0.1972, 0.6446], ["Zr", 0.9051, 0.175, 0.7998], ["Zr", 0.1807, 0.4733, 0.9348], ["N", 0.1708, 0.3282, 0.9606], ["O", 0.6926, 0.6955, 0.9082], ["O", 0.0162, 0.0183, 0.9618], ["N", 0.4291, 0.4685, 0.8015], ["Al", 0.6473, 0.9191, 0.841], ["O", 0.0332, 0.3877, 0.7434], ["N", 0.4367, 0.2916, 0.7533], ["Zr", 0.6695, 0.2544, 0.8421], ["O", 0.1903, 0.1877, 0.9116], ["O", 0.5288, 0.2955, 0.6989], ["Al", 0.749, 0.4085, 0.7867], ["O", 0.9959, 0.4993, 0.64], ["Zr", 0.0183, 0.6825, 0.9391], ["Al", 0.8718, 0.1879, 0.9213], ["O", 0.5022, 0.3861, 0.9045], ["N", 0.6245, 0.7891, 0.643], ["O", 0.1874, 0.5167, 0.7903], ["N", 0.1405, 0.6812, 0.8993], ["N", 0.366, 0.5589, 0.9031], ["O", 0.7075, 0.1561, 0.7213], ["N", 0.3306, 0.0198, 0.9097], ["Al", 0.3316, 0.0079, 0.9487], ["O", 0.0195, 0.1848, 0.8354]]}, "definitions": "The barrier for holes is the channel's valence edge less the insulator's, and that for electrons is the insulator's conduction edge less the channel's. By our own rule, the glass's valence edge passes over one filled level for every 20 anions, which in oxides usually puts it 0.2 to 0.7 eV under the highest, and with nitrogen can put it further. Its conduction edge passes over up to as many empty levels that are spread over fewer than ten atoms.", "run_times": ["r²SCAN and HSE06 on the channel's crystal (4 atoms): 11 s on 16 vCPUs (Intel Xeon).", "melt, quench and vibrations of the glass with PET-MAD, 6 runs (111 atoms): 904 to 1,406 s each on 4 vCPUs (Intel Xeon).", "r²SCAN relaxation of the glass in the DFT code, 6 runs (111 atoms): 122 to 848 s each on 16 vCPUs (AMD EPYC, Intel Xeon).", "levels of the glass in the DFT code, once with HSE06 and twice with dielectric-dependent PBE0, 6 runs (111 atoms): 263 to 396 s each on 16 vCPUs (AMD EPYC, Intel Xeon).", "melt and quench of the insulator on the channel with PET-MAD, 10 runs (297 atoms): 745 to 3,485 s each on 16 vCPUs (AMD EPYC, Intel Xeon).", "r²SCAN relaxation of the stack in the DFT code, 10 runs (387 atoms): 355 to 824 s each on 16 vCPUs (AMD EPYC, Intel Xeon)."]}